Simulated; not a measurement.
{"formula": "MgZn7Se8", "space_group": "F-43m", "property": "thermal expansion", "method": {"name": "the quasi-harmonic approximation to first order (Grüneisen's relation), by finite displacements in r²SCAN", "program": "The DFT code for the forces and stresses, with our own scripts for the phonons and their sums", "known_error": "In our test of r²SCAN on 31 insulators without moments, mostly simple and all bonded in three dimensions, the mean coefficient near 300 K was typically 9% from the measured one, and nine in ten were within 20%."}, "notes": ["The phonons are frozen waves at 3 special wavevectors, in supercells of up to 64 atoms, with the crystal pulled and pushed by up to 0.8%.", "The modes and the stiffness are kept as at 0 K, so above 300 K a real crystal's coefficient usually rises further than these do.", "The full quasi-harmonic approximation, which lets the crystal soften as it swells and here, as a simplification, takes each frequency as a straight line in the strain, tends to overshoot in insulators.", "The listed modes are at the volume of 0 K, and their Grüneisen parameters are for pressure from all sides. A single mode's is less sure than a group's, above all at a low frequency.", "Left out are defects, melting and other changes of phase, and any anharmonicity beyond the modes' shift with strain.", "A mean coefficient is over the directions, and at one temperature unless a range is named. The bulk moduli are Reuss's bound. Those at 0 and 300 K are the static lattice's at those temperatures' volumes, so they have only the softening that comes from swelling. The modes are grouped by frequency, and their Grüneisen parameters are weighted by heat capacity. Those, the thermal pressures and any compliances are at the volume of 0 K with zero-point motion, and the mean coefficient is the thermal pressure over three times the modulus there.", "Wavevectors q are in the reciprocal axes of the conventional cell.", "The remaining notes are on the crystal's structure and ground state.", "The gap in r²SCAN is typically 20 to 30% too narrow, by our tests."], "structure": {"cell": {"a": 11.402}, "sites": [["Mg", "4a", 0, 0, 0], ["Zn", "4b", 0.5, 0.5, 0.5], ["Zn", "24g", 0, 0.25, 0.25], ["Se", "16e", 0.128, 0.128, 0.128], ["Se", "16e", 0.6251, 0.6251, 0.6251]], "relaxed_in": "r²SCAN", "starting_structure": "an ordered model of a disordered alloy, made by putting other elements into a structure from the Materials Project or the Crystallography Open Database and relaxing it with the learned potential PET-OMat"}, "values": {"mean_linear_expansion_at_300_K_1e-6_per_K": 7.8, "mean_linear_expansion_by_temperature_1e-6_per_K": {"100 K": 3.8, "200 K": 6.9, "300 K": 7.8, "400 K": 8.1, "500 K": 8.2, "700 K": 8.4, "1000 K": 8.5, "1300 K": 8.5}, "mean_linear_expansion_from_300_to_1000_K_1e-6_per_K": 8.3, "fully_quasi_harmonic_expansion_at_300_K_1e-6_per_K": 8.1, "mean_gruneisen_parameter_at_300_K": 0.86, "mean_frequency_by_third_of_the_modes_cm-1": {"lowest": 71, "middle": 173, "highest": 231}, "gruneisen_parameter_by_third_of_the_modes": {"lowest": -0.4, "middle": 1.4, "highest": 1.7}, "part_of_mean_expansion_by_third_of_the_modes_1e-6_per_K": {"lowest": -1.3, "middle": 4.2, "highest": 4.8}, "thermal_pressure_at_300_K_MPa_per_K": 1.4, "zero_point_swelling_percent_of_volume": 0.42, "volume_at_300_K_Å3_per_atom": 23.36, "density_at_300_K_g_per_cm3": 4.95, "static_bulk_modulus_GPa": 63, "bulk_modulus_at_0_K_GPa": 62, "bulk_modulus_at_300_K_GPa": 61, "heat_capacity_at_constant_pressure_at_300_K_J_per_K_mol_atoms": 23.7, "specific_heat_at_300_K_J_per_g_K": 0.341, "calculated_wavevectors": [{"at": "q = (1/2, 0, 0)", "percent_of_zone": 25.0, "modes_as_cm-1_and_gruneisen_parameter": [[37, 0.0], [37, 0.0], [57, -1.2], [59, -0.9], [59, 1.3], [60, -1.0], [60, -1.0], [70, -0.8], [70, -0.8], [71, -0.2], [73, -0.5], [73, -0.5], [75, -0.2], [77, -0.6], [85, -0.6], [85, -0.7], [85, -0.7], [154, 1.0], [156, 0.9], [157, 0.9], [157, 0.9], [164, 1.1], [182, 1.45], [183, 1.32], [191, 1.24], [191, 1.24], [196, 2.01], [196, 2.01], [199, 2.03], [200, 2.04], [200, 2.04], [202, 1.79], [202, 1.94], [202, 1.94], [203, 1.97], [205, 1.79], [206, 1.93], [206, 1.93], [211, 1.8], [211, 1.91], [215, 1.57], [215, 1.57], [216, 1.55], [219, 1.29], [238, 1.24], [306, 1.53], [306, 1.53], [320, 1.38]]}, {"at": "q = (1/2, 1/2, 0)", "percent_of_zone": 50.0, "modes_as_cm-1_and_gruneisen_parameter": [[36, -0.6], [53, 0.1], [57, -0.9], [60, -0.8], [65, -0.2], [66, -0.1], [69, -0.9], [71, -0.7], [72, -0.8], [75, -0.5], [76, -0.6], [80, -0.5], [84, -0.2], [87, 0.6], [87, -0.1], [91, 0.1], [99, -0.2], [137, 1.0], [139, 1.0], [155, 1.2], [160, 1.2], [161, 1.0], [163, 1.1], [177, 1.24], [189, 1.41], [196, 1.89], [197, 1.94], [197, 1.91], [198, 2.02], [199, 1.77], [199, 2.06], [200, 1.86], [200, 2.01], [203, 1.79], [204, 1.77], [204, 1.94], [205, 1.88], [205, 1.87], [213, 1.81], [215, 1.76], [216, 1.67], [217, 1.51], [221, 1.48], [223, 1.31], [235, 1.25], [305, 1.53], [306, 1.54], [319, 1.4]]}, {"at": "W", "percent_of_zone": 25.0, "modes_as_cm-1_and_gruneisen_parameter": [[58, -0.5], [60, -0.4], [60, -0.4], [62, -0.5], [69, -0.3], [72, 0.1], [73, 0.0], [74, -0.6], [74, -0.1], [76, -0.4], [78, -0.6], [78, -0.5], [95, 0.0], [96, -0.2], [96, 0.0], [103, -0.2], [121, 1.1], [121, 1.1], [122, 1.1], [132, 1.0], [159, 1.1], [160, 1.2], [165, 1.2], [165, 1.1], [190, 1.5], [192, 1.58], [194, 1.57], [196, 1.62], [197, 2.03], [197, 2.04], [199, 2.1], [200, 2.05], [200, 2.0], [201, 1.92], [203, 1.91], [204, 1.94], [205, 1.95], [205, 1.93], [216, 1.83], [217, 1.79], [218, 1.79], [223, 1.56], [228, 1.17], [229, 1.28], [229, 1.28], [304, 1.55], [304, 1.54], [320, 1.4]]}]}, "ground_state": {"method": "r²SCAN", "program": "dft", "energy_above_hull_meV_per_atom": 9, "magnetic_order": "none"}, "notes_on_the_results": {"notes": ["As a check, a set that samples the zone more coarsely (2 special wavevectors, in supercells of up to 32 atoms) gives a mean coefficient of 7.7 × 10⁻⁶/K and a mean Grüneisen parameter of 0.85. Both sets were chosen by the learned potentials PET-OMAD and PET-MAD, which give 6.6 and 8.6 × 10⁻⁶/K for the mean coefficient, on structures that the potentials relaxed and DFT didn't.", "In the coarser set of wavevectors, the Grüneisen parameters of the groups of modes differ by up to 0.10, and their mean frequencies by up to 4%.", "Modes with a negative Grüneisen parameter cancel 16% of what the rest adds to the mean coefficient. In the coarser set that share is 17%.", "In DFT the crystal has no imaginary mode at the wavevectors that were calculated for these numbers, near the volume that zero-point motion gives it. It is stable throughout the zone in the learned potentials PET-OMAD, PET-MAD and PET-OMat, on structures that the potentials relaxed and DFT didn't.", "A separate calculation of its harmonic spectrum, by frozen waves, found no imaginary mode at its own wavevectors."]}, "run_times": {"this_property": ["The learned potential PET-OMAD, relaxation, and quasi-harmonic phonons in supercells (16-atom unit cell): 79 s on 4 vCPUs (AMD EPYC).", "The learned potential PET-MAD, relaxation, and quasi-harmonic phonons in supercells (16-atom unit cell): 2.1 min on 4 vCPUs (AMD EPYC).", "The learned potential PET-OMat, relaxation, and quasi-harmonic phonons in supercells (16-atom unit cell): 90 s on 4 vCPUs (AMD EPYC).", "r²SCAN single point, 12 runs (16 atoms, 4×4×4 k-mesh): 16 to 20 s each on 4 vCPUs (AMD EPYC), summing to 3.6 min.", "r²SCAN single point, 96 runs: from 28 s (32 atoms, 32 k-points) to 3.6 min (64 atoms, 3×3×3 k-mesh) on 16 vCPUs (AMD EPYC), summing to 2.0 h.", "Together these used 32 vCPU-hours."]}}